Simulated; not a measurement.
{"formula": "La7Ge3", "space_group": "P6_3mc", "property": "magnetic ground state among collinear orders", "method": {"name": "r²SCAN", "program": "dft", "known_error": "On metals with no moment on V to Ni or in an f shell in our tests, it told rightly whether a magnet has a net moment or is an antiferromagnet in 4 of 7, gave moments to 7 of 18 that have no magnetic order, and made weak magnets' moments several times too large. Its competing phases and elements may have used any of our builds. Put on one zero, their energies agreed within 0.13 meV per atom in nine of ten, but about one magnetic run in fifty ended in another state."}, "notes": ["The moments are spins alone, and a site's is that within a sphere whose radius is about 0.4 of its atom's shortest bond.", "A label such as La1 counts that element's sites, in the structure's order.", "r²SCAN can give a metal moments that are too large, or that the real one lacks, and can choose the wrong order."], "caution": "Some of these results are doubtful; see the notes after them.", "values": {"magnetic_order": "antiferromagnetic", "kind_of_order_is_decided_in_this_method": true, "net_moment_μB_per_formula_unit": 0.0, "site_moments_μB": {"La1": [0.3, -0.3], "La2": [0.04, -0.04], "La3": [0.13, -0.13]}, "list_of_orders": [{"order": "the ground state's order (spins opposed in none of the La1–La1 pairs at 6.36 Å and all at 6.96 Å)", "energy_meV_per_magnetic_atom": -118}, {"order": "spins opposed in none of the La1–La1 pairs at 6.36 Å and 2/3 at 6.96 Å", "energy_meV_per_magnetic_atom": -71}, {"order": "weak moments", "energy_meV_per_magnetic_atom": -28}, {"order": "spins opposed in all of the La1–La1 pairs at 6.36 Å (0.2 μB on only half of the La)", "energy_meV_per_magnetic_atom": -24}, {"order": "parallel spins (0.1 μB on La)", "energy_meV_per_magnetic_atom": 0}]}, "structure": {"cell": {"a": 10.668, "c": 6.53}, "sites": [["La", "2b", "1/3", "2/3", 0], ["La", "6c", 0.1238, 0.8762, 0.1896], ["La", "6c", 0.465, 0.535, 0.4461], ["Ge", "6c", 0.1909, 0.8091, 0.7357]], "relaxed_in": "r²SCAN", "starting_structure": "a calculated one from the Alexandria database"}, "ground_state": {"method": "r²SCAN", "program": "dft", "energy_above_hull_meV_per_atom": 0}, "notes_on_the_results": {"notes": ["By their coarse meshes of k-points, the list's energies can be several meV off.", "Spins are parallel out to 6.53 Å, and opposed in all of the La1–La1 pairs at 6.97 Å. The spins form alternating (001) layers, 3.3 Å apart.", "This is the lowest state found from six collinear starts. The list's distances and energies, per magnetic atom, are from rougher runs with fewer k-points, on the structure relaxed from parallel spins. With the two compared states relaxed and with the full k-points, this state lies 169 meV per magnetic atom below parallel spins. The list leaves out the state without moments, which lies at +37. The atoms that count as magnetic here are 1/7 of the La."]}}